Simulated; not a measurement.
{"formula": "Ba3CaTc2N6", "space_group": "P-3m1", "property": "orbital make-up of the electronic states", "method": {"name": "r²SCAN, with Löwdin's projections of the states", "program": "our DFT code", "known_error": "In our tests on 61 crystals, our DFT code and VASP agreed within 0.05 eV on a centre and 1 point on a share nine times in ten, but another choice of orbitals often changes a share by 10 to 60% of itself, and typically moves a centre by 0.1 eV, or by 0.3 for an early metal's d and 0.7 for a metal's p."}, "notes": ["Our DFT code projects the states on free atoms' orbitals, made orthogonal by Löwdin's method, and our own script averages over energy, so counts and shares are approximate.", "A shell's centre is the mean energy of the middle 80% of its filled states, over all its element's atoms, and its marks are the means around their 10% and 90% points. Its count includes its share of the bonds, so a formally empty shell has one too.", "What a shell has below the lowest energy that is counted, as in the 2s bands of N, O and F, is left out, so its count can be short.", "Energies are from the valence-band top, and states are counted down to −12 eV, or −17 for Ba 5p. A shell may have gaps between its marks, so its centre is a mean and needn't be a level. Weight in a distant band can pull a mark far out, and the centre too.", "The shares of the highest filled and the lowest empty state are means over any states that are degenerate with them. Those within 0.3 eV can differ, since a flatter band nearby can outweigh that state.", "The rest of the states lies in shells that aren't named, such as most elements' outer s, or in no orbital, as between the atoms. Most metals' empty p shells aren't projected on, so their neighbours' counts and shares take in part of that weight.", "The empty d shells of Ba and Ca are projected on for the shares, and not for the counts.", "The d shells of Ba and Ca are wide enough to take in part of the neighbours' states, so their weight in the filled states can be too high.", "These states are calculated without spin–orbit coupling, which would split Ba 5p.", "The remaining notes are on the crystal's structure and ground state.", "The gap in r²SCAN is typically 20 to 30% too narrow, by our tests."], "structure": {"cell": {"a": 6.249, "c": 7.242}, "sites": [["Ba", "1a", 0, 0, 0], ["Ba", "2d", "1/3", "2/3", 0.299], ["Ca", "1b", 0, 0, 0.5], ["Tc", "2d", "1/3", "2/3", 0.7639], ["N", "6i", 0.1733, 0.8267, 0.7147]], "relaxed_in": "r²SCAN", "starting_structure": "a calculated one from the Alexandria database"}, "values": {"filled_shells": {"Ba 5p": {"electrons_per_atom": 6.0, "centre_eV": -12.8, "lower_mark_eV": -13.7, "upper_mark_eV": -12.0}, "Tc 4d": {"electrons_per_atom": 4.9, "centre_eV": -3.85, "lower_mark_eV": -5.0, "upper_mark_eV": -0.8}, "N 2p": {"electrons_per_atom": 4.2, "centre_eV": -2.81, "lower_mark_eV": -4.7, "upper_mark_eV": -1.3}}, "shares_within_0.3_eV_of_the_valence_band_top_percent": {"Tc 4d": 43, "N 2p": 23, "Ba 5d": 11, "the rest": 23}, "shares_within_0.3_eV_of_the_conduction_band_bottom_percent": {"Tc 4d": 43, "N 2p": 28, "Ba 5d": 18, "Ca 3d": 6, "the rest": 5}, "shares_of_the_highest_filled_state_percent": {"Tc 4d": 55, "N 2p": 19, "Ba 5d": 1, "the rest": 25}, "shares_of_the_lowest_empty_state_percent": {"Tc 4d": 37, "Ba 5d": 35, "N 2p": 26, "the rest": 2}}, "ground_state": {"method": "r²SCAN", "program": "our DFT code", "energy_above_hull_meV_per_atom": 0, "magnetic_order": "none"}, "notes_on_the_results": {"notes": ["The highest energy at which Ba 5p holds most of the states is −11.83 eV, and the next band begins 6.50 eV above that."]}, "run_times": {"this_property": ["Our DFT code, r²SCAN single point with density of states, 2 runs (12 atoms, 100 k-points, 800-point k-mesh for the density of states): 20 s each on 16 vCPUs (Intel Xeon).", "Of these, the runs added for the analysis of the shells (methods run: r²SCAN) used 5.3 vCPU-minutes.", "Of these, the runs added for the analysis of the band edges (methods run: r²SCAN) used 5.3 vCPU-minutes.", "A calculation may also rest on runs that weren't added for it."]}}